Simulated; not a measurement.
{"formula": "Sr3YNi2O8", "space_group": "Amm2", "property": "electric field gradients and quadrupole couplings", "method": {"name": "r²SCAN+U (U = 2.4 eV on Ni)", "program": "our DFT code", "known_error": "In our tests on 74 crystals, none a known magnet or with a U, 83 quadrupole couplings lay typically 10% from the measured ones, but small ones can be far off, and in four salts with nearly degenerate d orbitals Fe's Mössbauer splittings were mostly 1.6 to 3 times too large."}, "notes": ["The gradients are for atoms at rest. Vzz is the tensor's principal value of largest size. A coupling is the size of eQVzz/h, for the isotope's tabulated quadrupole moment Q (Stone, IAEA, INDC(NDS)-0833, 2021). A site's number counts its element's sites in the structure's order.", "The gradients are those of the magnetic state, whose order, uneven filling of the orbitals or slight distortion can give a site a gradient or an asymmetry that the structure's symmetry forbids. Where it makes a site's atoms differ, the largest is given. An NQR line leaves out the hyperfine field of that order, which would split it.", "The remaining notes are on the crystal's structure and ground state.", "r²SCAN+U can choose the wrong magnetic order, or give one to a crystal that really has none."], "caution": "Some of these results are doubtful; see the notes after them.", "structure": {"cell": {"a": 5.362, "b": 5.36, "c": 12.085}, "sites": [["Sr", "2a", 0, 0, 0], ["Sr", "2a", 0, 0, 0.2842], ["Sr", "2b", 0.5, 0, 0.4955], ["Y", "2b", 0.5, 0, 0.7731], ["Ni", "2a", 0, 0, 0.6404], ["Ni", "2b", 0.5, 0, 0.1372], ["O", "2a", 0, 0, 0.4842], ["O", "2a", 0, 0, 0.7999], ["O", "2b", 0.5, 0, 0.2958], ["O", "2b", 0.5, 0, 0.9656], ["O", "8f", 0.2596, 0.2401, 0.6472]], "relaxed_in": "r²SCAN+U (U = 2.4 eV on Ni)", "starting_structure": "a guess, made by putting other elements into another crystal's structure, and relaxing or resizing it with learned potentials"}, "values": {"sites": {"Sr1": {"Vzz_1e21_V_per_m2": -1.42, "asymmetry": 0.62, "isotope": "87Sr", "quadrupole_coupling_size_MHz": 10.4, "highest_NQR_line_MHz": 1.69}, "Sr2": {"Vzz_1e21_V_per_m2": -0.91, "asymmetry": 0.83, "isotope": "87Sr", "quadrupole_coupling_size_MHz": 6.73, "highest_NQR_line_MHz": 1.06}, "Sr3": {"Vzz_1e21_V_per_m2": -2.58, "asymmetry": 0.16, "isotope": "87Sr", "quadrupole_coupling_size_MHz": 19.1, "highest_NQR_line_MHz": 3.17}, "Y": {"Vzz_1e21_V_per_m2": -7.59, "asymmetry": 0.06}, "Ni1": {"Vzz_1e21_V_per_m2": -1.64, "asymmetry": 0.04, "isotope": "61Ni", "quadrupole_coupling_size_MHz": 6.41, "highest_NQR_line_MHz": 3.2}, "Ni2": {"Vzz_1e21_V_per_m2": 2.29, "asymmetry": 0.08, "isotope": "61Ni", "quadrupole_coupling_size_MHz": 8.98, "highest_NQR_line_MHz": 4.5}, "O1": {"Vzz_1e21_V_per_m2": 10.9, "asymmetry": 0.03, "Vzz_axis": "along c (towards a neighbouring Ni)", "isotope": "17O", "quadrupole_coupling_size_MHz": 6.72, "highest_NQR_line_MHz": 2.01}, "O2": {"Vzz_1e21_V_per_m2": 8.53, "asymmetry": 0.5, "Vzz_axis": "along c (towards a neighbouring Ni)", "isotope": "17O", "quadrupole_coupling_size_MHz": 5.28, "highest_NQR_line_MHz": 1.52}, "O3": {"Vzz_1e21_V_per_m2": 11.3, "asymmetry": 0.38, "Vzz_axis": "along c (towards a neighbouring Ni)", "isotope": "17O", "quadrupole_coupling_size_MHz": 7.01, "highest_NQR_line_MHz": 2.05}, "O4": {"Vzz_1e21_V_per_m2": 8.1, "asymmetry": 0.01, "Vzz_axis": "along c (towards a neighbouring Ni)", "isotope": "17O", "quadrupole_coupling_size_MHz": 5.02, "highest_NQR_line_MHz": 1.5}, "O5": {"Vzz_1e21_V_per_m2": 15.7, "asymmetry": 0.23, "Vzz_axis": "towards a neighbouring Ni", "isotope": "17O", "quadrupole_coupling_size_MHz": 9.71, "highest_NQR_line_MHz": 2.88}}}, "ground_state": {"method": "r²SCAN+U", "program": "our DFT code", "energy_above_hull_meV_per_atom": 31, "magnetic_order": "ferromagnetic", "kind_of_order_is_decided_in_this_method": false}, "notes_on_the_results": {"notes": ["By Löwdin's projections, O1's p orbital along the axis of Vzz holds 1.47 electrons, and the two across it 1.74 each on average; O3's p orbital along the axis of Vzz holds 1.45 electrons, and the two across it 1.74 each on average; O5's p orbital along the axis of Vzz holds 1.43 electrons, and the two across it 1.77 each on average. These counts move charge from anions to cations, so they compare only between sites with like neighbours, and to about 0.03 electron. In our tests such counts followed large changes of a gradient, but not always those of about 10%.", "The gradient at Ni1 and Ni2 is less sure than the known error says. In our repeats of gradients over 0.3 × 10²¹ V/m² that passed our other checks, our DFT code's and VASP's sizes differed by over a quarter at 17 of 48 sites of Ni and 12 of 44 of Ir, against 4% of all others.", "At Sr1, Sr2, Sr3, Y, Ni1 and Ni2, a coarser mesh of k-points may change the gradient by up to a quarter, or by 0.04 × 10²¹ V/m² where it is small.", "Where the asymmetry is near 1, Vzz's sign and axis say little.", "The remaining notes are on the crystal's structure and ground state.", "The magnetic order is undecided, since the lowest states are too close to rank with confidence.", "The electrons with a U may settle in several states, and this is the lowest that a search found in this cell.", "The crystal comes out as a metal with its U, which suits insulators: a U favours moments, and an order of charges or orbitals that would open a gap can be missed."]}, "run_times": {"this_property": ["Our DFT code, r²SCAN+U single point with electric field gradients, 2 runs (14 atoms, spin-polarised): 64 s (480 k-points) and 1.9 min (1,152 k-points) on 16 vCPUs (AMD EPYC).", "Our DFT code, r²SCAN+U single point (14 atoms, 480 k-points, spin-polarised): 65 s on 16 vCPUs (AMD EPYC).", "Together these used 65 vCPU-minutes."]}}